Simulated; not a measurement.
{"formula": "MgZrIrIn", "space_group": "F-43m", "property": "point defect", "of": {"defect": "B on In's site"}, "method": {"name": "r²SCAN supercell at one k-point, searched from several starting structures in PBEsol, corrected for its size, and set against HSE06's band edges", "program": "VASP 6.6.1, with our DFT code for the band edges and the permittivity, and pydefect 0.10.1 for the correction"}, "notes": ["The remaining notes are on the crystal's structure and ground state.", "In an intermetallic compound, boride, carbide or silicide of a transition metal, the gap in r²SCAN can be too wide as well as too narrow."], "caution": "Some of these results are doubtful; see the notes after them.", "values": {"host_band_gap_eV": 1.1, "stable_charges": [0, -1], "transition_levels": [{"charges": "0/-1", "above_valence_band_eV": 0.92, "below_conduction_band_eV": 0.19}], "formation_energy_with_fermi_level_at_valence_band_top_eV": {"0": 2.6, "-1": 3.52, "-2": 4.79}, "formation_energy_with_fermi_level_in_mid_gap_eV": 2.6, "growth_for_these_energies": {"favours_the_defect": "most", "chemical_potentials_from_elements_at_0_K_eV": {"B": -1.15, "In": -0.27}, "in_equilibrium_with": ["the phases into which the crystal would decompose, in its place", "solid Mg₄₄Ir₇ from the Materials Project", "solid Mg₆IrIn₂ (structure by analogy)", "solid Zr₃Ir₂In₃ from OQMD", "solid MgZrIr₂ from the Materials Project", "solid ZrB₂ from the Materials Project"]}, "unpaired_electrons": {"0": 0, "-1": 1}, "capture_of_a_carrier": {"charge_before": -1, "captures": "hole", "zero_phonon_line_eV": 0.92, "relaxation_energy_eV": 0.21, "mean_phonon_energy_meV": 18, "huang_rhys_factor": null, "classical_barrier_to_nonradiative_capture_eV": 0.58, "emission_peak_if_radiative_eV": 0.71, "emission_width_at_300_K_eV": 0.25}}, "structure": {"cell": {"a": 6.596}, "sites": [["Mg", "4a", 0, 0, 0], ["Zr", "4c", 0.25, 0.25, 0.25], ["Ir", "4b", 0.5, 0.5, 0.5], ["In", "4d", 0.75, 0.75, 0.75]], "relaxed_in": "r²SCAN", "starting_structure": "a calculated one from the Open Quantum Materials Database"}, "ground_state": {"method": "r²SCAN", "program": "our DFT code", "energy_above_hull_meV_per_atom": 28, "magnetic_order": "none"}, "notes_on_the_results": {"notes": ["Charges from +2 to −2 were calculated, in a supercell of 52 atoms whose images lie 10.4 Å apart. There, at one mean-value k-point, away from Γ, VASP relaxed 16 defect structures with PBEsol, and then, with r²SCAN, the best at each charge that the defect held. A relaxation stops, often at its first step in the second functional, once it is predicted to gain under 4 meV more in the first or 8 meV in the second, and that gain is counted. One that runs out of steps may have up to 50 meV left. The size correction (after Kumagai and Oba) uses a static permittivity of 36.", "Aligned by the mean electrostatic potential, HSE06's valence-band top lies 0.20 eV below r²SCAN's, and its conduction-band bottom 0.02 eV above r²SCAN's, whose gap is 0.88 eV with the supercell's settings. These values leave out spin–orbit coupling, which narrows the ground state's gap by 0.02 eV. Unless it is said below, a deep level stays put while those edges move, so its depth changes by that edge's shift.", "At a charge of 0, it has 2 Ir at 2.07 Å, 4 Mg at 2.33 to 2.63 Å and 2 Zr at 2.47 to 3.44 Å, where In had 4 Mg at 2.86 Å, 4 Ir at 2.86 Å and 6 Zr at 3.30 Å (of which 4 Zr are now 3.50 to 4.50 Å away and 2 Ir are now 3.51 to 3.59 Å away), and lies 1.0 Å off the site, and 2 Mg atoms have moved 1.0 to 1.1 Å towards the defect's site. At a charge of −1, with one unpaired electron and 56% of the atoms' spin on one Zr and one B, it has 2 Ir at 2.14 Å, 4 Mg at 2.29 to 2.49 Å and 1 Zr at 2.42 Å, where In had 4 Mg at 2.86 Å, 4 Ir at 2.86 Å and 6 Zr at 3.30 Å (of which 5 Zr are now 3.54 to 4.55 Å away and 2 Ir are now 3.56 to 3.60 Å away), and lies 1.1 Å off the site, and 2 Mg atoms have moved 1.2 Å towards the defect's site.", "These energies put the crystal 28 meV per atom above its competing phases of other formulas, which is within the functional's error, so it is taken as level with them, which narrows the chemical potentials' range or fixes them.", "At a charge of −1 the defect can capture a hole from the valence-band top, which frees 0.92 eV. The atoms then move, by 12.3 amu^½ Å in mass-weighted distance, and give 0.21 eV to phonons, so the emission peaks at 0.71 eV. Of that relaxation, 0.05 eV is the correction for the cell's size, mostly for the ions' polarisation beyond it. The motion and its forces are only those within the cell. By the forces that set off that motion, the phonons' mean energy is 18 meV, and so the Huang–Rhys factor is 12. That makes the band 0.15 eV wide at half its height in the cold, and 0.25 eV at 300 K. The two states' parabolas cross 0.58 eV up, which is the classical barrier to capture without light. Any error in HSE06's gap passes into these energies. Stiff modes rule the phonons' mean energy, and far softer ones the atoms' motion, so that Huang–Rhys factor can't be trusted. In our tests in GaN, this method's emission peaks were 0.15 to 0.9 eV too low.", "At a charge of −2, where it isn't stable, the last carriers may be the band's own, which only so small a cell holds near the defect. An electron that might trap itself beside it wasn't sought. Only the nearest neighbours are listed, so longer bonds may be left out."], "on_the_method": {"known_error": "This sort of defect wasn't checked systematically, but donors' levels deeper than 0.1 eV were 0.4 eV from measured ones on average, and anion vacancies' 0.6 eV; formation energies were 0.5 eV off for Schottky and Frenkel pairs, nearly all in halides, and a like calculation of neutral oxygen vacancies was 0.8 eV off."}}, "run_times": {"this_property": ["Our DFT code, r²SCAN single point (4 atoms, 5×5×5 k-mesh): 4 s on 4 vCPUs (AMD EPYC).", "Our DFT code, HSE06 single point with band energies (4 atoms, 6×6×6 k-mesh, bands at 2 k-points): 23 s on 16 vCPUs (AMD EPYC).", "Our DFT code, r²SCAN single point with band energies (4 atoms, 7×7×7 k-mesh, bands at 4 k-points): 3 s on 4 vCPUs (AMD EPYC).", "Our DFT code, r²SCAN DFPT Γ-point phonons, permittivity and Born charges with their ground state (4 atoms, 6×6×6 k-mesh, further k-points of its own for the field's response): 15 s on 4 vCPUs (AMD EPYC).", "pydefect, finite-size charge corrections, 16 runs: 2 to 3 s each on 4 vCPUs (AMD EPYC), summing to 40 s.", "Its runs, timed or not, include those on the perfect crystal, and any on an element, but not those behind its hull of competing phases."]}}